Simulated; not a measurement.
{"formula": "SrHfPt2", "space_group": "P4/mmm", "property": "relaxed structure and formation energy", "method": {"name": "r²SCAN", "program": "our DFT code", "known_error": "On alloys and other crystals with few anions or none in our tests, it missed measured formation enthalpies by 0.05 eV per atom and volumes by 1.5% on average. Its competing phases and elements may have used any of our builds. Put on one zero, their energies agreed within 0.13 meV per atom in nine of ten, but about one magnetic run in fifty ended in another state."}, "notes": ["A learned potential took the relaxation's first steps, and DFT finished it. No distortion of lower symmetry was looked for, except any that an order of spins or orbitals brings, so the crystal may be unstable against one.", "The values with spin–orbit coupling rest on a further run, with no atom moved. All the others leave it out. In our tests on six compounds, our DFT code and VASP differed by 0.01 eV per atom on average in the coupling's effect on the formation energy.", "The hull is built from a list of measured and predicted phases of these elements, in the same method. Most of those were relaxed by a learned potential and then loosely by DFT, which in a few left the potential's cell as it was.", "In our tests the cohesive energies of 22 transition metals missed by 0.4 eV per atom on average, and a compound carries its elements' errors in proportion.", "The states at the Fermi level are averaged over about 0.1 eV.", "The formation energy is relative to fcc Sr (ferromagnetic in r²SCAN, unlike the real metal; the moments lower that metal by about 8 meV per Sr atom), hcp Hf and fcc Pt.", "Our list of phases has no other structure of this formula, so none was compared."], "values": {"formation_energy_eV_per_atom": -1.003, "energy_above_hull_meV_per_atom": 59, "cohesive_energy_eV_per_atom": 5.88, "band_gap_eV": 0.0, "states_at_fermi_level_per_eV_per_atom": 0.49, "unenhanced_sommerfeld_coefficient_mJ_per_K2_per_mol_of_atoms": 1.17, "density_g_per_cm3": 12.72, "volume_Å3_per_atom": 21.43, "magnetic_order": "none", "formation_energy_with_spin_orbit_eV_per_atom": -0.973, "band_gap_with_spin_orbit_eV": 0.0, "states_at_fermi_level_with_spin_orbit_per_eV_per_atom": 0.53, "dimensions_of_bonding": 3, "is_polar": false, "nearest_neighbours_Å": {"Hf–Pt": 2.8, "Sr–Pt": 3.31}, "neighbours": {"Sr": "8 Pt at 3.31 Å and 4 Sr at 3.39 Å", "Hf": "8 Pt at 2.80 Å and 4 Hf at 3.39 Å", "Pt": "4 Hf at 2.80 Å, 5 Pt (1 at 2.89 and 4 at 3.39 Å) and 4 Sr at 3.31 Å"}, "shortest_distances_of_other_pairs_Å": {"Sr–Hf": 3.73}, "lowest_mixture_of_other_formulas": [{"formula": "HfPt", "space_group": "Cmcm", "share_of_atoms": 0.5, "formation_energy_eV_per_atom": -1.221, "structure_is_from": "the Materials Project"}, {"formula": "SrPt", "space_group": "P6_3/mmc", "share_of_atoms": 0.5, "formation_energy_eV_per_atom": -0.902, "structure_is_by_analogy": true}], "energy_above_that_mixture_meV_per_atom": 59}, "structure": {"cell": {"a": 3.387, "c": 7.47}, "sites": [["Sr", "1a", 0, 0, 0], ["Hf", "1b", 0, 0, 0.5], ["Pt", "2h", 0.5, 0.5, 0.3066]], "relaxed_in": "r²SCAN", "before_relaxation": {"source": "a calculated one from the Alexandria database", "space_group": "P4/mmm", "cell": {"a": 3.389, "c": 7.562}, "sites": [["Sr", "1a", 0, 0, 0], ["Hf", "1b", 0, 0, 0.5], ["Pt", "2h", 0.5, 0.5, 0.3062]]}}, "notes_on_the_results": {"notes": ["No lower state came from starting with parallel or opposed spins."]}, "run_times": {"relaxation_and_ground_state": ["The learned potential PET-MAD, first guess at the structure, which DFT may not use (4 atoms): 14 s on 4 vCPUs (AMD EPYC).", "Our DFT code, r²SCAN single point, 11 runs: from 7 s (4 atoms, 384 k-points, light settings) to 18 s (8 atoms, 256 k-points, spin-polarised, light settings) on 4 vCPUs (AMD EPYC), summing to 2.1 min.", "Our DFT code, r²SCAN relaxation (4 atoms, 432 k-points, 3 steps): 12 s on 4 vCPUs (AMD EPYC).", "Our DFT code, r²SCAN relaxation (4 atoms, 2,352 k-points, 4 steps): 10 s on 16 vCPUs (AMD EPYC).", "Our DFT code, r²SCAN single point with band energies (4 atoms, 512 k-points, bands at 228 k-points): 13 s on 4 vCPUs (AMD EPYC).", "Our DFT code, r²SCAN single point with density of states (4 atoms, 1,600 k-points): 18 s on 4 vCPUs (AMD EPYC).", "Our DFT code, r²SCAN+SOC single point with density of states (4 atoms, 1,600 k-points): 21 s on 16 vCPUs (AMD EPYC).", "Together these used 21 vCPU-minutes."]}}